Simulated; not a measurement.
{"formula": "TaTe4I", "space_group": "P-1", "property": "electric field gradients and quadrupole couplings", "method": {"name": "r²SCAN+rVV10", "program": "dft", "known_error": "In our tests on 74 crystals, 83 quadrupole couplings of various elements lay typically 10% from the measured ones, and within 25% four times in five, though small ones can be far off."}, "notes": ["The gradients are for atoms at rest. Vzz is the tensor's principal value of largest size. A coupling is the size of eQVzz/h, for the isotope's tabulated quadrupole moment Q (Stone, IAEA, INDC(NDS)-0833, 2021). A site's number counts its element's sites in the structure's order.", "Spin–orbit coupling is left out, which can move the gradients at and beside Ta, Te and I. In our tests it moved some heavy elements' by next to nothing, and Bi's in Bi₂Se₃ by over half."], "caution": "Some of these results are doubtful; see the notes after them.", "structure": {"cell": {"a": 6.729, "b": 7.918, "c": 8.568, "alpha": 112.53, "beta": 102.53, "gamma": 101.03}, "sites": [["Ta", "2i", 0.2495, 0.0013, 0.4989], ["Te", "2i", 0.0315, 0.8773, 0.7069], ["Te", "2i", 0.1198, 0.3288, 0.6704], ["Te", "2i", 0.3836, 0.8568, 0.1916], ["Te", "2i", 0.4614, 0.7483, 0.5751], ["I", "2i", 0.2489, 0.4004, 0.0728]], "relaxed_in": "r²SCAN+rVV10", "starting_structure": "a calculated one from the Materials Project"}, "values": {"sites": {"Ta": {"Vzz_1e21_V_per_m2": 10.3, "asymmetry": 0.19, "isotope": "181Ta", "quadrupole_coupling_size_MHz": 787, "highest_NQR_line_MHz": 168}, "Te1": {"Vzz_1e21_V_per_m2": -24.2, "asymmetry": 0.9}, "Te2": {"Vzz_1e21_V_per_m2": 66.3, "asymmetry": 0.12}, "Te3": {"Vzz_1e21_V_per_m2": 64.7, "asymmetry": 0.13}, "Te4": {"Vzz_1e21_V_per_m2": 26.9, "asymmetry": 0.9}, "I": {"Vzz_1e21_V_per_m2": -34.5, "asymmetry": 0.24, "Vzz_axis": "along a", "isotope": "127I", "quadrupole_coupling_size_MHz": 573, "highest_NQR_line_MHz": 170}}}, "ground_state": {"method": "r²SCAN+rVV10", "program": "dft", "energy_above_hull_meV_per_atom": 0, "magnetic_order": "none"}, "notes_on_the_results": {"notes": ["By Löwdin's projections, I's p orbital along the axis of Vzz holds 1.94 electrons, and the two across it 1.70 each on average. These counts move charge from anions to cations, so they compare only between sites with like neighbours, and to about 0.03 electron. In our tests such counts followed large changes of a gradient, but not always those of about 10%.", "Where the asymmetry is near 1, Vzz's sign and axis say little.", "The remaining notes are on the crystal's structure and ground state.", "In r²SCAN+rVV10, a gap as narrow as this crystal's is often half the real one, or less."]}, "run_times": {"this_property": ["r²SCAN+rVV10 single point with electric field gradients (12 atoms, 120 k-points): 19 s on 16 vCPUs (AMD EPYC).", "r²SCAN+rVV10 single point (12 atoms, 120 k-points): 27 s on 16 vCPUs (AMD EPYC).", "Together these used 12 vCPU-minutes."]}}